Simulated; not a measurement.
{"formula": "Cs2RbCrH6", "space_group": "Fm-3m", "property": "effective masses", "method": {"name": "r²SCAN without spin–orbit coupling or phonons, as the bare bands' conductivity masses, averaged over each edge's carriers at 300 K", "program": "The DFT code and BoltzTraP2 26.3.1", "known_error": "We have no test on magnets or on bands as narrow as its holes', whose masses depend strongly on the functional, and whose real carriers often hop as small polarons."}, "notes": ["The distance to the next band is the least at one k-point, among the states within 0.1 eV of the edge.", "The masses are averaged over magnetic domains.", "Spin–orbit coupling splits a degenerate valence top, and in our tests on nine cubic crystals made the holes' density-of-states mass 1.8 times lighter.", "The moments are held in their order, which a real crystal may have lost at 300 K. Another order, even of nearly the same energy, can halve or double a heavy mass.", "Values are capped at 50 mₑ. A heavier mass is only rough, and the interpolation's noise can make it far too light.", "The remaining notes are on the crystal's structure and ground state.", "r²SCAN can choose the wrong magnetic order, or give one to a crystal that really has none."], "caution": "The crystal's structure or ground state is in some doubt; see the notes after the results.", "values": {"electron_mass_mₑ": 0.79, "electron_density_of_states_mass_mₑ": 1.6, "effective_density_of_conduction_states_at_300_K_per_cm3": 4.9e+19, "distance_to_the_next_conduction_band_of_its_spin_eV": 0.05, "hole_mass_mₑ": "over 50", "hole_density_of_states_mass_mₑ": 40, "effective_density_of_valence_states_at_300_K_per_cm3": 6.4e+21, "distance_to_the_next_valence_band_of_its_spin_eV": 0.0}, "structure": {"cell": {"a": 9.056}, "sites": [["Cs", "8c", 0.25, 0.25, 0.25], ["Rb", "4a", 0, 0, 0], ["Cr", "4b", 0.5, 0.5, 0.5], ["H", "24e", 0.3059, 0, 0]], "relaxed_in": "r²SCAN", "starting_structure": "a calculated one from the Alexandria database"}, "ground_state": {"method": "r²SCAN", "program": "dft", "energy_above_hull_meV_per_atom": 0, "magnetic_order": "antiferromagnetic"}, "notes_on_the_results": {"notes": ["Holes: 130 mₑ in all directions. Their density-of-states mass, with all bands and valleys, is 40.0 mₑ. Two bands of one spin meet at the edge, to within 5 meV.", "The magnetic cell is twice as large as the crystal's primitive cell. That folds the bands, so the next band can be the same one, brought from another wavevector.", "The remaining notes are on the crystal's structure and ground state.", "Without a U, the gap in r²SCAN of a compound with moments on an open d shell can be several times too narrow."]}, "run_times": {"this_property": ["r²SCAN single point with band energies, 6 runs (20 atoms, 108 k-points, spin-polarised): from 10 s (bands at 1 k-point) to 99 s (bands at 320 k-points) on 16 vCPUs (Intel Xeon), summing to 3.6 min.", "BoltzTraP2, band interpolation and Boltzmann transport (20 atoms, 14 bands, 249 irreducible k-points): 7 s on 4 vCPUs (AMD EPYC).", "Together these used 58 vCPU-minutes."]}}